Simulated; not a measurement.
{"formula": "CoHfBr6", "space_group": "P-31c", "property": "magnetic ordering temperature, exchange couplings and magnons", "method": {"name": "r²SCAN+U+rVV10 (U = 2.3 eV on Co) fit to collinear orders' energies, with a classical Monte Carlo", "program": "The DFT code and UppASD 6.0.2", "known_error": "On oxides and fluorides with a U it was mostly too low, and came within a quarter of the measured ordering temperature for 7 of 9 in our first test but only 1 of 11 in a second, where it gave 0.1 to 2 times the measured one, and it was far too high for a ferromagnetic iodide."}, "notes": ["These values belong to the calculated collinear order, which may well not be the real one, and another order would have others.", "The couplings are from the energies of collinear orders, with the relaxed crystal held. 10 runs were made, in cells of up to 32 atoms. The k-meshes have 12 to 32 points.", "The model leaves out anisotropy, which can hold a collinear order against a small gain.", "The Curie–Weiss temperature is much rougher than an ordering temperature, and can have the wrong sign where couplings compete.", "A coupling's neighbours are the number of such pairs that an atom of its first site has, on average.", "With the same couplings, quantum spins S would have mean-field and Curie–Weiss temperatures (S + 1)/S times as large as these classical ones.", "With a U the couplings and magnons may still be too strong. Classical spins order too low, which can hide that in the temperature.", "The values leave out spin–orbit coupling.", "The remaining notes are on the crystal's structure and ground state.", "In our tests on five chlorides and bromides, the gap in r²SCAN with a U was up to 1.5 eV too narrow.", "r²SCAN+U+rVV10 can choose the wrong magnetic order, or give one to a crystal that really has none."], "caution": "Some of these results are doubtful; see the notes after them.", "structure": {"cell": {"a": 6.538, "c": 12.397}, "sites": [["Co", "2a", 0, 0, 0.25], ["Hf", "2c", "1/3", "2/3", 0.25], ["Br", "12i", 0.013, 0.3329, 0.1295]], "relaxed_in": "r²SCAN+U+rVV10 (U = 2.3 eV on Co)", "starting_structure": "a calculated one, made by putting other elements into a structure from the Materials Project or the Crystallography Open Database and relaxing it with the learned potential PET-OMat"}, "values": {"neel_temperature_K": null, "mean_field_temperature_K": null, "curie_weiss_temperature_K": -5.1, "model_keeps_the_order": false, "magnon_bandwidth_meV": null, "mean_spins_with_what_they_induce_μB": {"Co": 3.0}, "chief_couplings": [{"pair": "Co–Co", "distance_Å": 6.2, "neighbours": 2, "spins": "opposed", "J_meV": -0.01}, {"pair": "Co–Co", "distance_Å": 6.54, "neighbours": 6, "spins": "parallel", "J_meV": -0.01}, {"pair": "Co–Co", "distance_Å": 9.01, "neighbours": 6, "spins": "opposed", "J_meV": -0.21}]}, "ground_state": {"method": "r²SCAN+U+rVV10", "program": "dft", "energy_above_hull_meV_per_atom": 0, "magnetic_order": "antiferromagnetic"}, "notes_on_the_results": {"notes": ["They are fitted to E = −Σ J e·e over pairs of unit vectors, so a positive J favours parallel spins. There are 3 couplings, out to 9.0 Å, which take in those of longer bonds. The fit has no separate term for one bond within that reach, at 9.01 Å, so its coupling is either missing or taken in by others. The fit misses the energies by 0.00 meV per spin, where those energies span 1.3 meV per spin.", "All of one atom's couplings add up to: Co +1.23 meV. In such a sum each counts as positive where it favours this order. In the model, parallel spins lie 1.3 meV per spin above this order, with the structure held.", "Cooled in UppASD, the model ends in a spiral or canted state, 0.01 meV per spin below this order. That gain is 2.1% of the cooled state's energy. In that state the Co–Co pairs at 6.20 Å that are opposed in this order have a mean cosine of +0.50, and the Co–Co pairs at 6.54 Å that are parallel in this order have a mean cosine of −0.50.", "In a classical Monte Carlo (UppASD) the cooled state orders at 3.6 K, against 4.9 K in mean field. Since that state isn't the collinear order that was calculated, neither of its temperatures is given as a value. The order's stiffness depends on distant couplings, which stand in for all longer ones, so the Monte Carlo's figure is rough."]}, "run_times": {"this_property": ["r²SCAN+U+rVV10 single point, 2 runs (16 atoms, 32 k-points, spin-polarised): 27 to 30 s each on 4 vCPUs (Intel Xeon).", "r²SCAN+U+rVV10 single point, 8 runs (32 atoms, spin-polarised): from 12 s to 40 s (both of those: 12 k-points) on 16 vCPUs, summing to 3.6 min.", "UppASD, classical Heisenberg Monte Carlo temperature scan with the model's ground state (2 spins and 14 couplings per cell, supercells of some thousands of spins): 29 s on 16 vCPUs (AMD EPYC).", "Together these used 70 vCPU-minutes."]}}